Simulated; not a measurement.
{"material": "amorphous SiO₂/largely crystalline HfO₂ with an oxide layer of 50% Ba and 50% Bi", "family": "dipole layers between amorphous silica and largely crystalline hafnia", "design": {"dopant": "Ba", "codopant": "Bi", "share": 50}, "added_cations_1e14_per_cm2": {"Ba": 3.63, "Bi": 3.63}, "method": "Learned potentials made this structure. NEP89 quenched the two films, and PET-MAD relaxed them, and then, with every mass set to 25 u, melted the middle of the stack at 5000 K, held it at 3200 K for 4.5 ps, cooled it to 1400 K in 9 ps and then to 100 K, and relaxed it. r²SCAN at 500 eV (PAW, Γ point, dipole correction) then relaxed it for up to 12 steps, towards 0.12 eV/Å. Atoms tagged 0 stayed where the potentials put them, and those tagged 2 moved as one body. The undoped stacks' and crystalline oxides' values were calculated beforehand in the DFT code, with the same PAW files. A threshold shift is the vacuum step of a blank, which is the same stack with a layer of HfO₂, less this stack's.", "check_against_measurements": "This method missed its check: for six elements, differences between mean shifts were 0.32 V off, where 0.25 was allowed and predicting no change gives 0.44. That supports a large change's direction, and not its size. The other quantities are unchecked. No measured shift was compared for Ba. No measured shift was compared for Bi.", "limits": "There is no silicon channel, gate metal or fixed charge, and the layer was put at the interface by hand. The potentials have no explicit long-range electrostatics. PET-MAD's energies favour large dipoles more than r²SCAN's do, so it probably exaggerates differences between layers. The slab's free faces can set its gap. The melt's height is fixed by an assumed volume for each oxide, which the added thickness mostly repeats.", "note": "This is one small glass. Its step scatters from glass to glass by 0.6 to 1.2 V, depending on the layer, so only the mean of many is a prediction. A state's shares are as the DFT code divides it among the atoms, and another division would give other shares.", "zero_of_the_shifts": "The blank only adds HfO₂ to HfO₂, which should shift nothing, yet its vacuum step lies 0.26 ± 0.05 V from that of the stack with no layer, for an unknown cause. So the zero of these shifts is unsure by about that much, and those from the blank were mostly more negative than the measured ones.", "threshold_shift_of_all_cells_V": {"mean": -1.156, "standard_error": 0.077, "cells": 127, "mean_from_the_stack_with_no_layer": -0.893}, "r2SCAN": {"vacuum_step_hafnia_less_silica_eV": -0.414, "slab_gap_eV": 3.979, "highest_filled_state_shares": {"O": 0.95, "Si": 0.0, "Hf": 0.04, "Bi": 0.0, "Ba": 0.0}, "lowest_empty_state_shares": {"O": 0.49, "Si": 0.02, "Hf": 0.04, "Bi": 0.36, "Ba": 0.09}, "threshold_shift_V": -1.194, "largest_force_left_eV_per_angstrom": 0.08, "dopants": {"Ba": {"effective_coordination_number": 5.68, "oxygen_bond_angstrom": 2.74, "share_of_its_oxygens_on_Si": 0.59, "share_of_its_oxygens_on_Hf": 0.45}, "Bi": {"effective_coordination_number": 3.97, "oxygen_bond_angstrom": 2.203, "share_of_its_oxygens_on_Si": 0.38, "share_of_its_oxygens_on_Hf": 0.62}}, "Si_O_Si_bridges": 43, "oxygens_on_one_Si": 10, "O_O_bonds": 0}, "structure_from_the_learned_potentials": {"cell_angstrom": [10.5, 10.5, 29.0], "elements": "O O O Si O Si O Si O O O Si Si O Si O Si O O Si O O O Si Si O O O Si Si O Si O Si O Si O Si O Si O O Si O Si O O O O Si O O O O O O O O O O Si O Si O Si O O O O O Si O Hf Hf O Hf O O O O O O Hf O Hf Hf O Hf O Hf O O O O O Hf Hf Hf O O Hf O Hf O O O O Hf Hf O O O Hf O O O Hf O O Hf O O O Hf O O O O O O Hf O Hf O O O Hf O O Hf O O Hf O O O O Bi O Bi Bi O Ba Bi Ba O O O Ba Ba O O", "tags": "111010011010001111101001000000111001010101100100101101010011110010001110222112122122121111221112111212121121212122121122212221212111212212121221111111111111111111", "positions_angstrom": [[2.869, 5.68, 9.748], [5.094, 4.013, 9.957], [3.595, 1.548, 11.722], [3.048, 6.274, 8.235], [5.353, 7.5, 15.802], [3.704, 4.766, 5.769], [3.866, 1.414, 7.28], [4.413, 9.124, 13.348], [3.944, 9.501, 11.812], [5.513, 8.206, 5.155], [6.092, 6.374, 9.909], [8.765, 9.824, 6.088], [5.03, 0.634, 8.097], [2.208, 0.648, 5.331], [3.589, 0.215, 10.791], [4.881, 7.52, 13.175], [5.72, 7.537, 8.757], [10.392, 1.603, 14.043], [8.456, 1.611, 9.631], [8.962, 6.721, 6.279], [5.925, 5.36, 14.298], [8.94, 5.704, 7.558], [10.147, 10.12, 5.243], [3.862, 2.812, 12.749], [7.987, 1.631, 8.074], [7.657, 6.452, 5.308], [0.04, 3.918, 8.716], [5.44, 9.821, 7.205], [5.764, 9.775, 5.598], [8.961, 4.293, 8.355], [5.868, 9.845, 13.619], [4.864, 6.563, 14.515], [0.964, 1.565, 8.35], [3.611, 1.467, 5.68], [2.461, 5.691, 5.166], [6.604, 4.148, 13.367], [8.666, 0.412, 7.277], [9.598, 1.042, 10.598], [1.766, 6.825, 7.413], [1.061, 0.016, 8.817], [6.324, 6.992, 7.352], [7.87, 4.424, 9.568], [3.503, 4.275, 10.271], [6.371, 1.542, 8.147], [6.106, 6.777, 5.747], [9.433, 9.383, 13.763], [8.414, 3.063, 7.425], [5.112, 5.533, 5.344], [2.258, 10.334, 9.913], [1.471, 6.856, 5.804], [6.394, 8.786, 9.446], [10.257, 10.255, 9.812], [4.819, 0.511, 5.003], [3.337, 4.152, 11.888], [8.879, 8.308, 6.684], [6.819, 4.845, 11.881], [3.632, 4.993, 7.39], [3.628, 3.132, 5.357], [2.923, 2.731, 14.015], [4.681, 0.404, 9.637], [9.28, 0.5, 13.638], [7.962, 3.79, 14.106], [1.202, 9.896, 5.75], [1.726, 8.403, 5.27], [6.474, 4.856, 10.295], [1.096, 9.805, 7.354], [4.09, 7.516, 8.433], [7.354, 10.024, 5.271], [0.241, 2.236, 10.777], [2.499, 3.174, 9.632], [0.965, 2.789, 9.382], [10.402, 6.494, 5.537], [4.0, 9.346, 23.563], [9.257, 9.341, 23.575], [5.146, 0.593, 23.997], [2.978, 9.314, 19.879], [1.52, 2.354, 18.38], [0.22, 2.341, 22.179], [1.586, 5.828, 18.267], [5.472, 5.845, 22.178], [5.143, 4.096, 23.992], [1.569, 7.574, 20.249], [3.996, 5.843, 23.562], [8.002, 2.342, 21.992], [5.558, 0.54, 18.582], [1.338, 0.593, 22.461], [6.86, 4.101, 20.239], [0.247, 7.621, 18.487], [4.21, 2.141, 18.158], [8.239, 5.82, 19.822], [0.223, 9.343, 22.18], [7.998, 5.845, 21.992], [1.601, 0.57, 20.294], [9.382, 4.016, 19.899], [1.641, 9.32, 18.336], [1.332, 7.592, 22.457], [9.612, 2.013, 16.041], [2.944, 2.321, 19.816], [6.87, 7.609, 20.394], [2.706, 0.598, 23.936], [0.318, 0.504, 18.619], [10.4, 7.588, 23.99], [2.911, 5.879, 19.835], [5.142, 7.594, 23.994], [5.564, 0.465, 16.47], [6.841, 2.174, 18.36], [7.961, 0.594, 23.954], [5.619, 7.63, 18.808], [3.997, 2.343, 23.565], [4.313, 9.195, 18.227], [2.745, 5.84, 21.974], [4.108, 0.539, 20.057], [1.334, 4.091, 22.458], [2.751, 9.354, 21.975], [10.422, 3.809, 16.256], [5.478, 9.346, 22.184], [8.194, 2.292, 19.85], [6.924, 6.104, 18.289], [2.703, 4.094, 23.931], [9.254, 2.339, 23.575], [0.218, 5.84, 22.175], [0.255, 7.608, 16.375], [7.957, 7.594, 23.948], [6.588, 4.094, 22.474], [10.399, 4.09, 23.993], [9.43, 2.155, 18.09], [2.75, 2.341, 21.974], [4.167, 6.272, 18.083], [2.703, 7.595, 23.926], [9.381, 0.608, 20.117], [8.258, 9.349, 19.88], [9.355, 7.562, 20.037], [9.252, 5.839, 23.574], [6.84, 0.548, 20.32], [7.956, 4.093, 23.948], [8.006, 9.351, 21.992], [0.332, 4.122, 18.461], [10.404, 0.59, 23.995], [9.576, 5.836, 18.201], [6.592, 0.594, 22.478], [4.063, 4.139, 19.866], [5.477, 2.344, 22.184], [6.587, 7.594, 22.475], [1.576, 4.136, 20.269], [4.146, 7.58, 20.237], [3.353, 6.134, 14.921], [8.175, 0.871, 14.838], [3.182, 7.553, 16.592], [0.408, 0.69, 16.534], [0.588, 8.083, 14.353], [5.557, 4.001, 18.346], [10.106, 6.399, 13.784], [7.253, 8.425, 11.628], [6.828, 9.687, 15.571], [2.994, 1.112, 15.933], [6.852, 9.293, 18.372], [9.587, 9.356, 18.304], [5.447, 3.003, 13.113], [0.708, 4.07, 13.456], [8.521, 5.838, 15.817], [8.919, 0.653, 12.018], [3.342, 9.334, 14.508]]}, "structure_after_r2SCAN": {"cell_angstrom": [10.5, 10.5, 29.0], "elements": "O O O Si O Si O Si O O O Si Si O Si O Si O O Si O O O Si Si O O O Si Si O Si O Si O Si O Si O Si O O Si O Si O O O O Si O O O O O O O O O O Si O Si O Si O O O O O Si O Hf Hf O Hf O O O O O O Hf O Hf Hf O Hf O Hf O O O O O Hf Hf Hf O O Hf O Hf O O O O Hf Hf O O O Hf O O O Hf O O Hf O O O Hf O O O O O O Hf O Hf O O O Hf O O Hf O O Hf O O O O Bi O Bi Bi O Ba Bi Ba O O O Ba Ba O O", "tags": "111010011010001111101001000000111001010101100100101101010011110010001110222112122122121111221112111212121121212122121122212221212111212212121221111111111111111111", "positions_angstrom": [[2.877, 5.634, 9.736], [5.07, 3.921, 9.872], [3.423, 1.317, 11.693], [3.048, 6.274, 8.235], [4.934, 7.234, 15.518], [3.704, 4.766, 5.769], [3.866, 1.414, 7.28], [4.23, 8.776, 13.052], [3.776, 9.223, 11.551], [5.513, 8.206, 5.155], [6.056, 6.274, 9.909], [8.765, 9.824, 6.088], [5.03, 0.634, 8.097], [2.208, 0.648, 5.331], [3.517, 0.054, 10.692], [4.621, 7.16, 12.887], [5.719, 7.487, 8.781], [10.014, 1.678, 13.732], [8.464, 1.687, 9.598], [8.962, 6.721, 6.279], [5.58, 5.045, 14.16], [8.94, 5.704, 7.558], [10.147, 10.12, 5.243], [3.727, 2.593, 12.663], [7.987, 1.631, 8.074], [7.657, 6.452, 5.308], [0.04, 3.918, 8.716], [5.44, 9.821, 7.205], [5.764, 9.775, 5.598], [8.961, 4.293, 8.355], [5.698, 9.458, 13.307], [4.505, 6.257, 14.25], [0.888, 1.557, 8.3], [3.611, 1.467, 5.68], [2.461, 5.691, 5.166], [6.372, 3.864, 13.316], [8.666, 0.412, 7.277], [9.556, 1.004, 10.53], [1.766, 6.825, 7.413], [0.997, 0.014, 8.776], [6.324, 6.992, 7.352], [7.878, 4.423, 9.573], [3.491, 4.198, 10.214], [6.371, 1.542, 8.147], [6.106, 6.777, 5.747], [9.201, 9.344, 13.589], [8.414, 3.063, 7.425], [5.112, 5.533, 5.344], [2.201, 10.265, 9.799], [1.471, 6.856, 5.804], [6.428, 8.704, 9.475], [10.193, 10.22, 9.738], [4.819, 0.511, 5.003], [3.32, 3.985, 11.82], [8.879, 8.308, 6.684], [6.741, 4.582, 11.87], [3.632, 4.993, 7.39], [3.628, 3.132, 5.357], [2.775, 2.574, 13.92], [4.654, 0.365, 9.614], [9.008, 0.45, 13.427], [7.635, 3.52, 14.244], [1.202, 9.896, 5.75], [1.726, 8.403, 5.27], [6.439, 4.747, 10.277], [1.096, 9.805, 7.354], [4.09, 7.516, 8.433], [7.354, 10.024, 5.271], [0.235, 2.156, 10.747], [2.479, 3.118, 9.558], [0.935, 2.754, 9.36], [10.402, 6.494, 5.537], [3.433, 9.192, 23.058], [8.69, 9.187, 23.07], [4.58, 0.439, 23.492], [2.429, 9.17, 19.38], [0.998, 2.197, 17.892], [-0.346, 2.187, 21.674], [1.089, 5.709, 17.802], [4.906, 5.691, 21.673], [4.576, 3.942, 23.488], [1.033, 7.451, 19.749], [3.429, 5.688, 23.058], [7.436, 2.187, 21.488], [5.033, 0.392, 18.098], [0.771, 0.439, 21.956], [6.296, 3.95, 19.715], [-0.263, 7.48, 18.055], [3.681, 1.956, 17.662], [7.706, 5.684, 19.364], [-0.343, 9.189, 21.675], [7.431, 5.691, 21.487], [1.047, 0.415, 19.788], [8.849, 3.914, 19.523], [1.107, 9.217, 17.805], [0.766, 7.438, 21.952], [9.012, 2.189, 15.583], [2.404, 2.15, 19.324], [6.32, 7.462, 19.884], [2.14, 0.444, 23.431], [-0.25, 0.378, 18.079], [9.833, 7.433, 23.486], [2.407, 5.715, 19.352], [4.576, 7.439, 23.489], [5.113, 0.296, 15.988], [6.319, 2.01, 17.843], [7.394, 0.439, 23.449], [5.101, 7.459, 18.286], [3.431, 2.188, 23.06], [3.761, 9.023, 17.693], [2.179, 5.685, 21.469], [3.57, 0.367, 19.564], [0.767, 3.937, 21.953], [2.185, 9.2, 21.471], [10.075, 3.843, 15.845], [4.911, 9.192, 21.679], [7.645, 2.204, 19.36], [6.424, 5.942, 17.798], [2.136, 3.94, 23.427], [8.688, 2.185, 23.07], [-0.349, 5.686, 21.67], [-0.212, 7.403, 15.907], [7.391, 7.44, 23.444], [6.021, 3.94, 21.97], [9.833, 3.936, 23.488], [8.902, 2.267, 17.626], [2.184, 2.187, 21.47], [3.663, 6.067, 17.619], [2.137, 7.441, 23.421], [8.808, 0.503, 19.541], [7.717, 9.209, 19.388], [8.822, 7.435, 19.581], [8.685, 5.685, 23.069], [6.286, 0.395, 19.818], [7.39, 3.938, 23.444], [7.44, 9.197, 21.488], [-0.191, 3.986, 18.05], [9.837, 0.436, 23.491], [9.075, 5.703, 17.782], [6.026, 0.44, 21.973], [3.531, 3.964, 19.346], [4.91, 2.189, 21.68], [6.021, 7.44, 21.97], [1.051, 3.98, 19.778], [3.614, 7.437, 19.721], [2.961, 5.839, 14.538], [7.754, 0.773, 14.445], [2.714, 7.385, 16.156], [-0.306, 0.656, 16.072], [0.222, 7.914, 13.934], [5.012, 3.839, 17.8], [9.528, 6.428, 13.233], [7.403, 8.129, 11.608], [6.542, 9.58, 15.286], [2.409, 0.746, 15.585], [6.327, 9.13, 17.866], [9.048, 9.181, 17.809], [5.323, 2.668, 12.992], [0.765, 4.151, 13.492], [8.063, 5.893, 15.477], [8.727, 0.516, 11.809], [3.111, 9.026, 14.168]]}, "run_times": ["melt and quench of 2 cells with the learned potential PET-MAD, 64 runs (162 atoms): 2,281 to 5,493 s each on 4 vCPUs (AMD EPYC, Intel Xeon).", "r²SCAN relaxation, 128 runs (162 atoms): 98 to 1,058 s each on 16 vCPUs (AMD EPYC, Intel Xeon).", "HSE06 single point, 4 runs (162 atoms): 398 to 1,083 s each on 16 vCPUs (AMD EPYC, Intel Xeon)."]}